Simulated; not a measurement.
{"title": "A matched pair for the selective deposition of HfO₂: Hf(NEtMe)₄, with no inhibitor, on Ru(0001) and on HfO₂", "precursor": "Hf(NEtMe)₄ [tetrakis(ethylmethylamido)hafnium]", "series": ["Selective deposition: each precursor, with no inhibitor, on two surfaces. The first is bare Ru(0001), and the second is amorphous HfO₂ with 6.7 OH per nm²"], "method": "Plane-wave PAW DFT, on periodic slabs. Learned potentials quenched any glass and proposed the poses and paths, and r²SCAN+rVV10 refined the lowest, so it gives the structures, bond lengths and charges. The other functionals' energies are single points on those structures, with hybrids only where the slab has a gap. A lower pose or path may exist, and only a few sorts of first reaction were searched.", "known_errors": "Such calculations failed our test of whether they predict a measured selectivity. A kinetic rule, which we fixed beforehand, turned their energies into a call of growth on one surface, on the other, or with no selectivity. It was right for 22 of 50 published cases (44%), where always saying “no selectivity” is right for 25. Of the 25 selective cases it got 6 and had 3 backwards, and it called 9 of the other 25 selective. Where all the functionals agreed it was right for 19 of 38. On 24 further cases it got 11, as does that same guess. This tests the slabs, the energies and that rule together, and says nothing of any one energy's accuracy. The simpler comparisons of rates that are given here weren't tested themselves, and neither they nor the methods' agreement should be read as a forecast of whether or where a film grows. Each surface is one small, ideal patch, which is taken to stay as it is. A rate is that of the most reactive site that was found, however scarce, so a face with few such sites can seem as reactive as one with many. Steps, grain boundaries, dirt, later reactions, the precursor's decomposition in the gas and the growth of nuclei are left out, so a ratio of first steps' rates isn't a film's selectivity. This method's transition states missed our check against measurements: r²SCAN+rVV10 put 18 of 19, mostly of small molecules on silicon and metals, lower against the gas than experiments do, and was off by 0.38 eV on average (76% of their mean size, or 3.7 decades in a rate at 250 °C), and rev-vdW-DF2 by 0.30 eV (59%). A second check judged r²SCAN+rVV10's mean errors by pass marks that we fixed beforehand. Its measurements are mostly of small molecules, and its desorptions mostly of weakly bound ones, near 200 K. The 55 free-energy barriers to desorption from metals were 22% off, mostly too high, which passes, but is no better than guessing one value for all (rev-vdW-DF2 was 30% off, mostly too low, and misses). Without Au and Ag r²SCAN+rVV10's error is 32%, which would miss. The 31 on bare oxides and graphite were 18% off, which passes (rev-vdW-DF2 was 29% off, and misses). The 20 prefactors of desorption were 1.5 decades off, mostly too high, which only just passes, but is no better than guessing one value for all. The 16 free-energy barriers to a first reaction on metals were 26% off, mostly too low, which misses (rev-vdW-DF2 was 26% off, mostly too low, and misses). The 14 free-energy barriers to a layer's decomposition on metals were 51% off, mostly too high, which misses, and is no better than guessing one value for all (rev-vdW-DF2 was 50% off, and misses). The worst was four times too high, in a perfect layer that left its fragments no free site, and 3 more layers gave no value. The 10 chances that a precursor reacts at a collision were 4.2 decades off, too high in 8, which misses, and is no better than guessing one value for all (rev-vdW-DF2 was 4.0 decades off, too high in 8, and misses). About half of those references are our estimates from the dose that saturates a face, whereas the calculation is for its best site. The 12 chances that H₂ or CH₄ reacts at a collision with a metal were 1.6 decades off, too high in 12, which passes (rev-vdW-DF2 was 1.0 decades off, too high in 10, and passes). The 43 full layers' densities were 27% off, which misses. On metals the outcome was right for 42 of 43 molecules that react on heating, and 18 of 27 that leave whole, which misses. Another 5 of its slowest cases hadn't ended. No rate was checked for a precursor of Mo, Ru or Hf, on a native oxide, or for any precursor on a layer.", "definitions": "Energies are electronic ones, in eV, with no zero-point term. A binding energy, a top and a reaction energy count from the surface and the molecule apart, and are negative where they lie lower. A reaction's top is its highest saddle, or what stands in for one, and its products may lie higher still. Its barrier is that top above the whole molecule's bound state, as it's given. No barrier was searched between that state and the gas or a path's start, so the desorption barrier is taken as the binding's size. A reaction's values are those of the site where its path was followed, and its product may lie lower at another. A table of the fastest reaction's rates takes each method's own fastest at each temperature. A star marks what is bound to the surface, and ·H a molecule or ligand that has taken up a hydrogen.", "rates": {"about": "Rates are by transition-state theory, from each named method's energies on r²SCAN+rVV10's structures, with a value for each temperature. The spread is the range of the methods' logarithms. rev-vdW-DF2 and optB88-vdW are close kin, so their agreement shows little. Gases are ideal, with their translation, rigid rotation, symmetry number and spin. Calculated vibrations are r²SCAN+rVV10's harmonic ones, of the whole molecule and of the surface's light atoms that it engages. A small imaginary one counts as real, and any under 50 cm⁻¹ is raised to that. Estimated vibrations come from a rule of ours, which turns a gas's rigid motions into soft vibrations and is fitted to calculated ones, so their prefactors are only typical ones. On 919 calculated states, most of them outside that fit, it misses the free energy's thermal part by 12% on average (about 13-fold in a rate at 280 °C), and by far more with bulky ligands, so it's shifted to match a like calculated state where there is one. Every site is taken to cover 0.2 nm², to match the calculated one, to ignore its neighbours and to trap each molecule that strikes it while it's empty. Desorption follows from that by detailed balance. “At once” marks a constant over kT/h, about 10¹³ s⁻¹, where this theory fails and no spread is given. A reaction's rate is how fast an unreacted site is converted for good, if that were its only reaction. A product can fall back until its by-product leaves, or until a further step uses it up, which is assumed to take a second. Only the time that a site spends unreacted is counted, so a rate can exceed that step's. An H atom that splits off an arriving molecule on a metal is assumed not to return. The rate includes the wait for a molecule, so it can't exceed the collisions, and methods that all reach that limit may still differ on the barrier. Tunnelling, other conformers and a weakly bound molecule's free gliding are left out, so the spread isn't the whole error. These are single steps on an ideal face, and not rates of growth.", "celsius": [150, 250, 350], "pressures_Pa": {"precursor": 10}}, "surfaces": {"Ru(0001)": {"is": "bare Ru(0001)", "work_function_eV": {"r²SCAN+rVV10": 5.15}}, "HfO₂": {"is": "amorphous HfO₂ with 6.7 OH per nm²", "note": "This is one patch of 1.2 nm² of one glass, whose sites differ from each other and from other patches'.", "slab's_band_edges_from_the_vacuum_eV": {"r²SCAN+rVV10": {"highest_filled": -5.69, "lowest_empty": -1.4}, "HSE06-D3(BJ)": {"highest_filled": -6.39, "lowest_empty": -1.07}}}}, "precursor_on_the_clean_surfaces": {"Ru(0001)": {"cell": "1.01 nm², 64 atoms before the gas, 3×3 k-points and 510 eV", "doubts": ["Some of these results are doubtful; see the notes after them."], "whole_molecule": {"held_by": "3 bonds between its Hf and the face's Ru and 3 bonds between its N and the face's Ru", "shortest_distances_Å": {"its Hf to the face's Ru": 2.86, "its N to the face's Ru": 2.24}, "its_most_stretched_bond": "Hf–N, by 5%", "bader_charge_of_the_bound_molecule_e": 0.02, "binding_energy_eV": {"r²SCAN+rVV10": -3.86, "rev-vdW-DF2": -3.09, "optB88-vdW": -3.1, "spread": "0.77 eV (20%)"}, "vibrations": "calculated", "desorption": {"log10_prefactor_per_second_at_250_C": 23.8, "log10_rate_constant_per_second": {"r²SCAN+rVV10": [-22.4, -13.5, -7.6], "rev-vdW-DF2": [-13.2, -6.1, -1.3], "optB88-vdW": [-13.3, -6.2, -1.4], "spread": [9.2, 7.4, 6.3]}}}, "fastest_reaction_by_r²SCAN+rVV10_at_250_C": {"equation": "Hf(NEtMe)₄ → C₁₂H₃₁HfN₄* + H*, by C–H scission", "doubts": ["Some of these results are doubtful; see the notes after them."], "sort": "scission of one of its C–H bonds", "lengths_at_its_top_Å": {"C–H, parting": 1.52}, "bader_charge_of_the_gas's_atoms_at_its_end_e": -0.46, "barrier_eV": {"r²SCAN+rVV10": 0.4, "rev-vdW-DF2": 0.39, "optB88-vdW": 0.47, "spread": "0.08 eV (20%)"}, "top_eV": {"r²SCAN+rVV10": -3.46, "rev-vdW-DF2": -2.7, "optB88-vdW": -2.62, "spread": "0.84 eV (24%)"}, "vibrations": "calculated", "log10_prefactor_per_second_at_250_C": 13.1, "notes_on_the_results": {"doubts": ["On its path the molecule comes near its periodic image, so the values include that contact."]}}, "log10_rate_of_the_fastest_reaction_per_site_per_second": {"r²SCAN+rVV10": [4.1, 4.1, 4.0], "rev-vdW-DF2": [4.1, 4.1, 4.0], "optB88-vdW": [4.1, 4.1, 4.0], "spread": [0.0, 0.0, 0.0]}, "other_reactions": [{"equation": "Hf(NEtMe)₄ → Hf(NEtMe)₃* + NEtMe*", "doubts": ["Some of these results are doubtful; see the notes after them."], "r²SCAN+rVV10": {"top_eV": -3.25}, "notes_on_the_results": {"doubts": ["At 250 °C its product mostly falls back.", "Its top is a saddle that a separate search of ours found, and wasn't converged again here.", "On its path the molecule comes near its periodic image, so the values include that contact."]}}], "notes_on_the_results": {"doubts": ["The bound molecule comes within 2.4 Å of its periodic image, so its energy includes that contact."]}}, "HfO₂": {"cell": "1.19 nm², 105 atoms before the gas, 1×1 k-points and 540 eV", "doubts": ["Some of these results are doubtful; see the notes after them."], "whole_molecule": {"held_by": "1 bond between its Hf and the face's O, 1 bond between its N and the face's Hf and 1 hydrogen bond between its N and the face's H", "shortest_distances_Å": {"its Hf to the face's O": 2.15, "its N to the face's Hf": 2.41, "its N to the face's H": 1.9}, "its_most_stretched_bond": "Hf–N, by 13%", "bader_charge_of_the_bound_molecule_e": 0.06, "binding_energy_eV": {"r²SCAN+rVV10": -2.19, "rev-vdW-DF2": -1.8, "optB88-vdW": -2.23, "HSE06-D3(BJ)": -2.26, "ωB97M-V": -2.36, "spread": "0.56 eV (26%)"}, "vibrations": "calculated", "desorption": {"log10_prefactor_per_second_at_250_C": 23.3, "log10_rate_constant_per_second": {"r²SCAN+rVV10": [-1.6, 3.2, 6.4], "rev-vdW-DF2": [3.2, 7.0, 9.6], "optB88-vdW": [-2.0, 2.9, 6.1], "HSE06-D3(BJ)": [-2.3, 2.6, 5.9], "ωB97M-V": [-3.5, 1.6, 5.1], "spread": [6.7, 5.4, 4.5]}}}, "fastest_reaction_by_r²SCAN+rVV10_at_250_C": {"equation": "O–H* + Hf(NEtMe)₄ → O–Hf(NEtMe)₃* + HNEtMe", "doubts": ["Some of these results are doubtful; see the notes after them."], "sort": "exchange of its NEtMe with the face's O–H", "lengths_at_its_top_Å": {"O–H, parting": 1.12, "H–N, forming": 1.46, "Hf–O, forming": 2.67}, "barrier_eV": {"r²SCAN+rVV10": 0.04, "rev-vdW-DF2": 0.04, "optB88-vdW": 0.05, "HSE06-D3(BJ)": 0.07, "ωB97M-V": 0.11, "spread": "0.07 eV"}, "top_eV": {"r²SCAN+rVV10": -2.16, "rev-vdW-DF2": -1.76, "optB88-vdW": -2.18, "HSE06-D3(BJ)": -2.19, "ωB97M-V": -2.25, "spread": "0.49 eV (23%)"}, "reaction_energy_with_the_by_product_in_the_gas_eV": {"r²SCAN+rVV10": -2.32, "rev-vdW-DF2": -1.95, "optB88-vdW": -2.33, "HSE06-D3(BJ)": -2.55, "ωB97M-V": -2.5, "spread": "0.60 eV (26%)"}, "vibrations": "calculated", "log10_prefactor_per_second_at_250_C": 12.3, "notes_on_the_results": {"doubts": ["On its path the molecule comes near its periodic image, so the values include that contact."]}}, "log10_rate_of_the_fastest_reaction_per_site_per_second": {"r²SCAN+rVV10": [4.1, 4.1, 4.0], "rev-vdW-DF2": [4.1, 4.1, 4.0], "optB88-vdW": [4.1, 4.1, 4.0], "HSE06-D3(BJ)": [4.1, 4.1, 4.0], "ωB97M-V": [4.1, 4.1, 4.0], "spread": [0.0, 0.0, 0.0]}, "other_reactions": [{"equation": "Hf(NEtMe)₄ → HfC₁₂H₃₂N₄(H)*, with what it took from the face in brackets", "doubts": ["Its top is the highest structure on the lowest way through all that DFT's search calculated, and may be no true saddle."], "r²SCAN+rVV10": {"top_eV": -2.16}}, {"equation": "Hf(NEtMe)₄ → Hf(NEtMe)₃* + NEtMe*", "notes_on_the_results": {"doubts": ["At 250 °C its product mostly falls back."]}}], "notes_on_the_results": {"doubts": ["The bound molecule comes within 2.6 Å of its periodic image, so its energy includes that contact.", "The face has rearranged under the bound molecule, in that 1 of its Hf–O bonds parted. The binding includes that, and no barrier to it was searched for."]}}}, "comparison": {"about": "These are calculated steps on ideal slabs, and no forecast of whether or where a film grows, even where the methods agree. A rule that we built on such steps called 22 of 50 published cases of selective deposition rightly (44%), where always saying “no selectivity” gets 25. What follows comes from the same states as the rates above. The precursor's uptake is how often an empty site gains it for at least a second. Where the bound molecule stays that long, every collision is assumed to count, less any that a calculated saddle before that state turns back. Otherwise it's the collisions times the chance of its likeliest reaction that leaves its central atom there. It has a range where a product can fall back or carry that atom off, or where the whole molecule, if it ignored its neighbours, would fill most sites but leaves within a second, as the further step that uses that state up takes a second or no time. Where r²SCAN+rVV10 has a by-product leave within that second, its calculated exit is the further step, and gives no range.", "log10_of_the_precursor's_uptake_on_Ru(0001)_over_that_on_HfO₂": {"r²SCAN+rVV10": [0.0, 0.0, 0.0], "rev-vdW-DF2": [0.0, 0.0, 0.0], "optB88-vdW": [0.0, 0.0, 0.0], "spread": [0.0, 0.0, 0.0]}, "at_250_C": "By r²SCAN+rVV10, on Ru(0001) the precursor binds by 3.9 eV and stays, and is assumed to be taken up at every collision, which is an upper limit, as any barrier on its way in is left out. On HfO₂ the precursor is taken up by reacting (O–H* + Hf(NEtMe)₄ → O–Hf(NEtMe)₃* + HNEtMe), at about 10^4 s⁻¹. Its calculated uptake is within tenfold on the two by all 3 methods. It's over 1 s⁻¹ on both by all 3 methods."}, "run_times": {"about": "Measured hours of all the calculations that this pair draws on, most of which other records share. A card is a GPU.", "programs": ["dft", "dft", "PET-MAD-S 1.6.0", "simple-dftd3 1.7"], "r²SCAN+rVV10": {"core_hours": 808.5}, "rev-vdW-DF2": {"core_hours": 23.01}, "optB88-vdW": {"core_hours": 22.67}, "HSE06-D3(BJ)": {"core_hours": 4.26, "card_hours": 0.08}, "ωB97M-V": {"core_hours": 9.25, "card_hours": 0.18}, "searches, and other runs": {"core_hours": 170.14, "card_hours": 0.11}}}